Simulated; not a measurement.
{"formula": "CaSc2HfS6", "space_group": "R3", "property": "effective masses", "method": {"name": "r²SCAN without spin–orbit coupling or phonons, as the bare bands' conductivity masses, averaged over each edge's carriers at 300 K", "program": "The DFT code and BoltzTraP2 26.3.1", "known_error": "In our tests against HSE06 with spin–orbit coupling, r²SCAN's mean masses were 8% off for the electrons of 12 semiconductors and 13% off for the holes of nine, which were mostly too light."}, "notes": ["A carrier's mass is the harmonic mean over directions.", "The distance to the next band is the least at one k-point, among the states within 0.1 eV of the edge.", "Coordinates of k are in the reciprocal axes of the conventional cell.", "The remaining notes are on the crystal's structure and ground state.", "The gap in r²SCAN is typically 20 to 30% too narrow, by our tests."], "caution": "Some of these results are doubtful; see the notes after them.", "values": {"electron_mass_mₑ": 2.6, "electron_masses_by_direction_mₑ": {"in the ab plane": 4.0, "along c": 1.6}, "electron_density_of_states_mass_mₑ": 9.6, "effective_density_of_conduction_states_at_300_K_per_cm3": 7.4e+20, "conduction_bottom_at": "Γ", "distance_to_the_next_conduction_band_eV": 0.02, "hole_mass_mₑ": 0.82, "hole_masses_by_direction_mₑ": {"in the ab plane": 1.2, "along c": 0.49}, "hole_density_of_states_mass_mₑ": 0.82, "effective_density_of_valence_states_at_300_K_per_cm3": 1.9e+19, "valence_top_at": "Γ", "distance_to_the_next_valence_band_eV": 0.02}, "structure": {"cell": {"a": 6.575, "c": 17.836}, "sites": [["Ca", "3a", 0, 0, 0], ["Sc", "3a", 0, 0, 0.1994], ["Sc", "3a", 0, 0, 0.7048], ["Hf", "3a", 0, 0, 0.5121], ["S", "9b", 0.0023, 0.3217, 0.1106], ["S", "9b", 0.0606, 0.7066, 0.2738]], "relaxed_in": "r²SCAN", "starting_structure": "a calculated one from the Alexandria database"}, "ground_state": {"method": "r²SCAN", "program": "dft", "energy_above_hull_meV_per_atom": 53, "magnetic_order": "none"}, "notes_on_the_results": {"notes": ["With spin–orbit coupling the conduction bottom is at a point near k = (0.17, 0.17, 0), so the electrons' masses may differ from these."]}, "run_times": {"this_property": ["r²SCAN single point with band energies (10 atoms, 50 k-points, bands at 56 k-points): 18 s on 4 vCPUs (AMD EPYC).", "r²SCAN single point with band energies, 4 runs (10 atoms, 50 k-points): from 17 s to 23 s (both of those: bands at 320 k-points) on 16 vCPUs (AMD EPYC), summing to 79 s.", "BoltzTraP2, band interpolation and Boltzmann transport (10 atoms, 6 bands, 584 irreducible k-points): 10 s on 4 vCPUs (AMD EPYC).", "Together these used 23 vCPU-minutes."]}}